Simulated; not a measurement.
{"formula": "Pb4Ga4GeS12", "space_group": "P-42_1c", "property": "relaxed structure and ground state", "method": {"name": "PBEsol", "program": "dft", "in_general": "The crystal is relaxed with density functional theory in a plane-wave PAW code, using PBEsol, a GGA functional, with spin. DFT starts from a learned potential's guess (PET-MAD or PET-OMat) where that lies near the starting structure, and from the starting structure too where the guess goes far. A few collinear magnetic orders are tried wherever a moment survives, and the relaxation keeps the starting symmetry unless such an order lowers it. All this is at 0 K, for perfectly ordered crystals, without zero-point energy, spin–orbit coupling, a Hubbard U or long-range dispersion forces.", "caveats": ["Spin–orbit coupling, which is left out, may narrow this gap. In our tests on 186 insulators with lead, pooled over methods from PBE and r²SCAN to hybrids and G₀W₀, it took 0.3 eV off the gap in the median, and up to 1.4."]}, "values": {"volume_Å3_per_atom": 23.01, "density_g_per_cm3": 5.38, "formation_energy_eV_per_atom": -0.606, "band_gap_eV": 2.13, "least_direct_gap_eV": 2.21, "magnetic_order": "none"}, "structure": {"cell": {"a": 12.668, "c": 6.023}, "sites": [["Pb", "8e", 0.0089, 0.3172, 0.419], ["Ga", "8e", 0.1476, 0.7654, 0.9544], ["Ge", "2a", 0, 0, 0], ["S", "8e", 0.0169, 0.6413, 0.9534], ["S", "8e", 0.0907, 0.0975, 0.242], ["S", "8e", 0.1879, 0.797, 0.3172]], "relaxed_in": "PBEsol", "starting_structure": "a measured one from the Crystallography Open Database", "before_relaxation": {"space_group": "P-42_1c", "cell": {"a": 12.673, "c": 6.128}, "sites": [["Pb", "8e", 0.0106, 0.3139, 0.4118], ["Ga", "8e", 0.1482, 0.7645, 0.9509], ["Ge", "2a", 0, 0, 0], ["S", "8e", 0.0176, 0.6401, 0.9641], ["S", "8e", 0.0933, 0.0957, 0.2388], ["S", "8e", 0.1912, 0.797, 0.3044]]}}, "measured": ["Measured at an unlisted temperature: a = 12.673 Å and c = 6.128 Å (Chen et al., Inorganic Chemistry, 2013; COD 4335589). The relaxed volume is 1.8% smaller. In the measured cell, the relaxed fractional coordinates put every atom within 0.09 Å of its measured place."], "notes_on_the_results": {"notes": ["Relaxed Pb₄Ga₄GeS₁₂: space group P-42_1c, 42 atoms in the primitive cell, 23.01 Å³ per atom, 5.38 g/cm³", "Neighbours: Pb has 7 S at 2.84 to 3.35 Å [1 more S at 3.77 Å]. Ga has 4 S (1 at 2.26, 2 at 2.28 and 1 at 2.29 Å) [GaS₄ tetrahedron, angles 104 to 115°]. Ge has 4 S at 2.23 Å [GeS₄ tetrahedron, angles 98 to 115°]. S1 has 1 Ga at 2.28 Å and 4 Pb at 2.84 to 3.28 Å. S2 has 1 Ge at 2.23 Å, 1 Ga at 2.26 Å (Ge–S–Ga 103°) and 1 Pb at 3.16 Å. S3 has 2 Ga at 2.28 and 2.29 Å (107° apart) and 2 Pb at 2.95 and 3.35 Å. The shortest Pb–Ga distance is 3.51 Å, Ga–Ge 3.52 Å and Ga–Ga 3.68 Å.", "Formation energy: −0.606 eV per atom, from fcc Pb (space group Fm-3m), α-Ga (space group Cmce), Ge (space group Fd-3m) and orthorhombic S₈ (space group Fddd).", "Magnetism: no moments survive from a start with parallel spins.", "Band gap (PBEsol): 2.13 eV, indirect, from M to A. The least direct gap is 2.21 eV, at A. Spin–orbit coupling, which is left out, may narrow this gap. In our tests on 186 insulators with lead, pooled over methods from PBE and r²SCAN to hybrids and G₀W₀, it took 0.3 eV off the gap in the median, and up to 1.4."]}, "run_times": {"this_calculation": ["The learned potential PET-MAD, first guess at the structure, which DFT may not use (42 atoms): 26 s on 4 vCPUs (AMD EPYC).", "PBEsol single point (42 atoms, 12 k-points, spin-polarised): 53 s on 4 vCPUs (AMD EPYC).", "PBEsol single point (42 atoms, 54 k-points): 41 s on 16 vCPUs (AMD EPYC).", "PBEsol relaxation (42 atoms, 12 k-points, 8 steps): 20 s on 16 vCPUs (AMD EPYC).", "PBEsol single point with band energies, 3 runs (42 atoms, 12 k-points): from 23 s (bands at 25 k-points) to 37 s (bands at 35 k-points) on 16 vCPUs (AMD EPYC), summing to 84 s.", "Together these used 44 vCPU-minutes."]}}